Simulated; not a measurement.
{"formula": "CaAu4Si", "space_group": "Cmcm", "property": "plasma frequency and Fermi velocity", "method": {"name": "r²SCAN", "program": "The DFT code and BoltzTraP2 26.3.1", "known_error": "In our tests on 28 metals, its plasma frequencies missed the measured ones by 13% in the median and were mostly too high, most of all in the magnets Fe and FeSn, at 1.7 and 2.6 times the measured."}, "notes": ["BoltzTraP2 interpolated the bands from 2882 irreducible k-points. The sums over the Fermi surface are at 300 K, without spin–orbit coupling. The plasma frequency is Drude's, unscreened. All electrons are taken to have one mean free path λ, which isn't calculated. Correlations that make electrons heavier are left out."], "structure": {"cell": {"a": 4.204, "b": 15.858, "c": 6.881}, "sites": [["Ca", "4c", 0, 0.3867, 0.25], ["Au", "4a", 0, 0, 0], ["Au", "4c", 0, 0.5737, 0.25], ["Au", "8f", 0, 0.1799, 0.0463], ["Si", "4c", 0, 0.7368, 0.25]], "relaxed_in": "r²SCAN", "starting_structure": "a calculated one from the Alexandria database"}, "values": {"plasma_frequency_eV": 4.68, "rms_fermi_velocity_1e5_m_per_s": 6.77, "resistivity_times_mean_free_path_1e-16_ohm_m2": 16.5, "lowest_plasma_frequency_eV": 3.55, "highest_plasma_frequency_eV": 5.32, "resistivity_times_mean_free_path_along_best_axis_1e-16_ohm_m2": 12.6, "resistivity_times_mean_free_path_along_worst_axis_1e-16_ohm_m2": 28.4}, "ground_state": {"method": "r²SCAN", "program": "dft", "energy_above_hull_meV_per_atom": 81, "magnetic_order": "none"}, "notes_on_the_results": {"notes": ["The plasma frequency is 5.32 eV along c, 5.00 along a and 3.55 along b, with a root mean square of 4.68. On their own k-mesh, these sums have 0.35 states per eV and atom at the Fermi level.", "The resistivity times λ is 12.6 × 10⁻¹⁶ Ω m² along c, 15.0 along a and 28.4 along b, with a harmonic mean of 16.5."]}, "run_times": {"this_property": ["r²SCAN single point with band energies, 12 runs (12 atoms, 200 k-points): from 18 s (bands at 80 k-points) to 58 s (bands at 961 k-points) on 16 vCPUs (Intel Xeon), summing to 7.5 min.", "BoltzTraP2, band interpolation and Boltzmann transport, 5 runs (12 atoms, 5 bands): from 6 s (201 irreducible k-points) to 53 s (2,882 irreducible k-points) on 4 vCPUs (AMD EPYC), summing to 85 s.", "Together these used 2.1 vCPU-hours."]}}